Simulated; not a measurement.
{"formula": "KBeP3O9", "space_group": "P2_12_12_1", "property": "lattice thermal conductivity", "of": {"temperature_K": 600}, "method": {"name": "the phonons' Boltzmann equation with three-phonon, four-phonon and isotope scattering, and wave-like tunnelling between branches, on forces from r²SCAN", "program": "The DFT code, phono3py 4.13 and FourPhonon 1.3, with our own scripts for the force constants", "known_error": "In our tests near 300 K, some in PBEsol, crystals that were too anharmonic for this method or had imaginary modes came out at 0.3 to 4 times the measured value."}, "notes": ["An element's sites are numbered in the order in which the structure lists them.", "Wavevectors q are in the reciprocal axes of the conventional cell.", "The remaining notes are on the crystal's structure and ground state.", "The gap in r²SCAN is typically 20 to 30% too narrow, by our tests."], "caution": "Some of these results are doubtful; see the notes after them.", "values": {"conductivity_W_per_m_K": null}, "structure": {"cell": {"a": 7.864, "b": 8.609, "c": 11.447}, "sites": [["K", "4a", 0.0021, 0.202, 0.0693], ["Be", "4a", 0.1803, 0.2921, 0.3726], ["P", "4a", 0.1809, 0.5043, 0.703], ["P", "4a", 0.1901, 0.9962, 0.7992], ["P", "4a", 0.1916, 0.7946, 0.1178], ["O", "4a", 0.0032, 0.9233, 0.8006], ["O", "4a", 0.0144, 0.8566, 0.1263], ["O", "4a", 0.1859, 0.0787, 0.6724], ["O", "4a", 0.1909, 0.1398, 0.2883], ["O", "4a", 0.2027, 0.6505, 0.2037], ["O", "4a", 0.2038, 0.57, 0.8231], ["O", "4a", 0.2143, 0.6005, 0.5992], ["O", "4a", 0.2171, 0.1112, 0.8928], ["O", "4a", 0.2398, 0.2454, 0.5016]], "relaxed_in": "r²SCAN", "starting_structure": "a measured one from the Crystallography Open Database"}, "ground_state": {"method": "r²SCAN", "program": "dft", "energy_above_hull_meV_per_atom": 0, "magnetic_order": "none"}, "notes_on_the_results": {"notes": ["The conductivity isn't settled, since the calculation gives its phonons a mean width of 8.1% of their frequencies, which is too wide for the method, whose limit is 8%. That width may be the method's error, since the crystal has stiff bonds, with phonons up to 1375 cm⁻¹, and where such bonds swing, as in a molecular ion, this method can overstate four-phonon scattering. Without four-phonon scattering, whose calculated rates are unsure once they are so high, the mean width would be 3.5%. The fitted force constants give no imaginary phonon.", "The solution itself came to 1.16 W/(m K), as a mean over directions. That and the figures below may be far off, and count as no values. In our tests, crystals that were too anharmonic mostly came out at 0.4 to 0.9 times their measured conductivities, but CuI at 4 times. The force constants were fitted to the forces in 70 randomly displaced supercells, with Born charges found by perturbation theory with r²SCAN.", "By direction, the solution came to 1.27 W/(m K) along a, 1.27 along b and 0.93 along c.", "The heat capacity is 2.51 MJ/(m³ K). In displacements as large as classical thermal motion's, the cubic forces are 19% of the harmonic ones. The strongest bonds set that figure, which says little of a loosely held atom. Over all the modes, most of which carry little heat, the phonons' widths are on average 8.1% of their frequencies, and would be 3.5% without four-phonon scattering. Four-phonon collisions make 37% of the scattering of those that carry the heat.", "Half of the heat is carried by phonons below 115 cm⁻¹, and nine tenths below 747, in a spectrum that reaches 1375 and whose widest gap runs from 820 to 903. Half is carried by free paths of over 0.64 nm, in modes that hold 5.2% of the heat capacity. Half is carried by phonons that are faster than 1.7 km/s, and half by those that live longer than 0.52 ps. These medians follow whichever modes still carry the heat, so more scattering can raise them.", "By frequency, in steps of 100 cm⁻¹ from zero, the shares of the heat are 47, 11, 7, 6, 8, 7, 2, 3, 0 and 4%, with 4% above 1000. By branch, counted from the lowest at each wavevector, the first 6 carry 9, 13, 10, 7, 2 and 1%, and the other 162 together 58%.", "These are the 8 modes with the largest shares of the heat on this mesh of 75 wavevectors, each with its number of equivalent wavevectors, its frequency, speed and lifetime, and their joint share: branch 2 at q = (0, 1/5, 0), ×2, 30 cm⁻¹, 3.8 km/s, 7.3 ps, 7.6%; branch 3 at q = (0, 1/5, 1/3), ×4, 46 cm⁻¹, 3.4 km/s, 2.1 ps, 3.7%; branch 4 at q = (1/5, 0, 0), ×2, 53 cm⁻¹, 5.4 km/s, 1.6 ps, 3.6%; branch 1 at q = (0, 1/5, 0), ×2, 26 cm⁻¹, 3.1 km/s, 5.1 ps, 3.5%; branch 3 at q = (0, 1/5, 0), ×2, 35 cm⁻¹, 3.6 km/s, 2.6 ps, 2.4%; branch 2 at q = (0, 0, 1/3), ×2, 35 cm⁻¹, 3.4 km/s, 1.4 ps, 1.6%; branch 1 at q = (0, 0, 1/3), ×2, 29 cm⁻¹, 2.1 km/s, 3.4 ps, 1.6%; branch 1 at q = (0, 1/5, 1/3), ×4, 29 cm⁻¹, 2.3 km/s, 1.6 ps, 1.3%. The modes nearest Γ also stand for the longer waves that the mesh misses, so their shares, and those of the lowest frequencies, depend on the mesh. The four-phonon rates are sampled at random, so the lifetime and share of a mode that is scattered mostly that way can be far off.", "It would be 24% higher without four-phonon scattering, 1% higher with one isotope of each element, and the same by relaxation times. Tunnelling between modes gives 73% of it, or 0.84 W/(m K), which is left out of the shares of the heat above. Our own correction for the longest sound waves, which phono3py's mesh samples poorly, gives 3% of the conductivity. In grains of 100 nm, whose walls scatter every phonon, it is 1.14 W/(m K), or 98% as much. That includes 0.84 W/(m K) of tunnelling, which was calculated again with the walls' scattering added to the modes' widths. Of the heat in those grains, tunnelling aside, half is carried below 127 cm⁻¹ and nine tenths below 770, and the lowest three branches carry 29%. With tunnelling, the conductivity within such a grain is 1.26 W/(m K) along a, 1.23 along b and 0.93 along c. Tunnelling isn't calculated again for the mean values without four-phonon scattering and with one isotope of each element, but is held at 0.84 W/(m K).", "By the fitted force constants, the lowest optical mode at Γ is 52 cm⁻¹, with 81% of its kinetic energy on O (39% on O2 and 25% on O9) and 12% on P (11% on P3); and the lowest mode of the waves that double the cell, at q = (0, 0, 1/2), is 37 cm⁻¹, moving the atoms mostly along b, with 49% of its kinetic energy on O, 30% on P (11% on P2 and 11% on P1) and 19% on K. Under 40 cm⁻¹ the fit can be off by tens of cm⁻¹, and can hide a weak instability. A mode can be low because its atoms are heavy, so these shares needn't show which atom is held most loosely.", "At 600 K its phonons are strongly damped. Heat then also shifts their frequencies, which is left out, and can change the value by a third or more. The widths and the four-phonon share may be too high, and the conductivity too low, since the crystal has stiff bonds, with phonons up to 1375 cm⁻¹, and where such bonds swing, as in a molecular ion, this method can overstate four-phonon scattering.", "A separate calculation of its harmonic spectrum, by frozen waves, found no imaginary mode at its own wavevectors."]}, "run_times": {"this_property": ["Drawing of randomly displaced supercells: 8 s on 4 vCPUs (AMD EPYC).", "r²SCAN single point, 74 runs: from 6 s (168 atoms, 1 k-point) to 2.4 min (280 atoms, 2 k-points) on 16 vCPUs, summing to 27 min.", "r²SCAN DFPT permittivity and Born charges with their ground state (56 atoms, 18 k-points, further k-points of its own for the field's response): 42 s on 16 vCPUs (Intel Xeon).", "phono3py and FourPhonon, phonon Boltzmann transport with three-phonon scattering and randomly sampled four-phonon processes, after a fit of force constants to given forces (56 atoms, 75 three-phonon q-points): 19 min on 32 vCPUs (AMD EPYC).", "Together these used 18 vCPU-hours."]}}